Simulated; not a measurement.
{"subject": "A step of wet etching: the Si–N bond of SiF₃–NHSiH₃, attacked in water by OH⁻, with no further water molecules", "context": "The cluster is a free molecule that stands for one site of silicon nitride, with no lattice to hold it. The etchant is met in TMAH, KOH and ammonia baths. Clusters and etchants are crossed systematically, so this needn't be a workable etch, and one step's rate isn't a film's etch rate.", "cluster_smiles": "F[Si:1](F)(F)[NH:2][SiH3]", "etchant_smiles": "[OH-:3]", "numbered_atoms": "1 is the centre, 2 leaves it, and 3 or an atom like it attacks. Protons on N, O, S and halogens are free to move, so the names are of the starting forms.", "total_charge": -1, "method": {"search": "A learned potential (OrbMol-v2), with a correction for the solvent that we fitted to DFT, searched at random for the complexes, intermediates and saddles, with protons passing directly or by way of the other molecules. It kept only paths on which the named etchant breaks the named bond, though a water may bind the centre too, and which leave the cluster's other bonds whole. So an attack by another of the molecules, on another bond or on a capping group may be faster. Most of that search ran on a quicker network that we taught to copy the potential, which then refined the lowest. All structures are closed shells, so no path by way of radicals, or of the solid's own electrons and holes, was searched.", "structures_and_vibrations": "B3LYP-D4 in PySCF, in a C-PCM continuum of water with SMD's radii (but at least 2 Å for metals), then converged the lowest candidates, followed each saddle downhill to both its ends by relaxations in short steps, and gave the vibrations, by differences of its forces. Its basis is def2-SVP on H to F, and def2-TZVP on heavier atoms without the main groups' f functions, with diffuse functions on N, chalcogens and halogens. Every structure, vibration and energy here is from DFT or beyond. ", "energies": "Final energies are single points by PySCF, in the def2-TZVPD basis with density fitting, in SMD's continuum of water at 25 °C, with SMD18's radii for Br and I and at least 2 Å for each metal. Elements past Kr have def2's scalar-relativistic core potentials, and there is no other relativity, no spin–orbit coupling and no counterpoise correction. The second continuum is C-PCM, with 1.2 times the van der Waals radii (1.32 Å for H, and at least 2.4 Å for metals) and no surface tensions. The values in a vacuum are on the same structures. There most ions with two or more negative charges don't bind their last electrons, which only the basis holds in. CCSD(T) is a composite estimate of its basis limit in a vacuum, with ωB97M-V's solvation energy added: Hartree–Fock in quadruple zeta, MP2's correlation extrapolated from triple and quadruple zeta (both by PySCF), and Psi4's DLPNO-CCSD(T) less its local MP2 in triple zeta, with its normal cut-offs, but for a tight one on pairs and looser ones on triples. The bases are jun-cc-pV(n+d)Z for H, B to F and Al to Cl, cc-pwCVnZ for the d block, and aug-cc-pwCVnZ less its highest diffuse shell for the heavier p block, with core potentials from Cu on. The d block's outer cores and the heavier p block's d shells are correlated, and other cores are frozen. On 14 small reactions of ours, the local approximation was 0.014 eV (0.6% of their mean size) from canonical CCSD(T) on average, and at most 0.04 eV (3%), and bound every complex a little too weakly.", "charges_and_bond_orders": "Charges, Wiberg's bond orders (both in intrinsic atomic orbitals) and frontier levels are ωB97M-V's in SMD. Atoms are numbered by their lines in that point's own structure, and angles are in degrees.", "free_energies": "A free energy adds to each method's energy the zero-point and thermal terms of a rigid rotor and harmonic oscillator, with Grimme's free-rotor entropy for soft modes, at 1 mol/L. Each state is the lowest arrangement that was found for it, with no symmetry number or entropy of conformers, so values are for one bond. Changes of conformer and of hydrogen bonds, the moves of protons away from an intermediate's centre or within the reactants' and products' complexes, and a metal's uptake of water are all taken to be fast.", "barriers_and_rates": "The barrier is the largest rise in free energy along the path, from the separate reactants, their complex, or any intermediate that is reached before that rise's top. B3LYP-D4, with estimated thermal terms, judges which minima off the path are so reached. But where such a minimum seemed deep enough to raise the barrier, and its way in lay within about 30 kJ/mol of that top, ωB97M-V at 25 °C settles it for all methods. Every method's barrier is along the path that is lowest by ωB97M-V, which needn't be its own lowest. Rates are Eyring's, with no tunnelling or recrossing. The continuum is that of pure water at 25 °C at every temperature, which is a rough stand-in for a hot or concentrated bath, and its own entropy is counted in the energy. Bringing molecules together costs a gas's entropy here, so a barrier from the separate reactants probably grows too fast with temperature, by roughly 15 kJ/mol in 100 K, and these rates give no reliable activation energy."}, "known_errors": "These calculations missed their check against measurements, in every method. On 31 measured rates of molecules in water, ωB97M-V's barriers are 13 kJ/mol (17%) off on average, which is over a hundredfold in rate. It orders 49 of 53 clearly different pairs of molecules' rates rightly, but its differences are about as far off as the measured ones are large. Against 19 etch rates of Si, Ge and their compounds, each taken as one site's barrier, it's 27 kJ/mol (30%) off, and orders only 16 of 21 clear pairs rightly, so it doesn't predict selectivities. Its 22 activation energies are 30 kJ/mol (51%) too low on average. No molecule tested an oxidation, fluoride's attack on Si, or any bond of Si or Ge but Si–O, and nothing tested HfO₂, ZrO₂, a low-k film or any III–V compound but AlN. For Si–N bonds, ωB97M-V's barriers are 38 kJ/mol (40%) too low on average against six etch rates of silicon nitride, and they wrongly make it faster than silica in dilute HF. The continuum alone hydrates a small ion too weakly, so with few waters the separate reactants lie too high, by tens of kJ/mol where there are none, and the levels above them are too low. The barrier can still be much higher, with so little water to carry a proton or hydrate the group that leaves. Water's own path also runs in such a bath, so a barrier above water's doesn't mean that this etchant slows the step. In our own tests, three new searches in place of the one, with an earlier and less thorough way of following them up, moved 102 barriers by 4 kJ/mol (6%) on average, 13 of them by over 10, and by at most 26. Converging and vibrating the structures again in a triple-zeta basis on every atom moved 21 smaller cases' barriers by 1.2 kJ/mol (1.4%) on average, and by at most 4. The forces leave out the grid's response. Adding it, on a finer grid, moved 34 structures' free energies by 0.3 kJ/mol on average (0.4% of a typical barrier), and by at most 3.", "separate_reactants": {"about": "The zero of every level is the cluster alone at 1 mol/L, and the etchant together with its waters at 1 mol/L, each in the continuum.", "cluster": {"centre": "Si2", "centre's_charge": 2.09, "centre's_neighbours": [{"atoms": "Si2–N5", "group": "NH(Si), which leaves", "length_ang": 1.665, "bond_order": 0.86, "charge": -1.22, "hydrogen_bonds_accepted": 0}, {"atoms": "Si2–F1", "group": "F", "length_ang": 1.595, "bond_order": 0.65, "charge": -0.57, "hydrogen_bonds_accepted": 0, "angle_from_the_leaving_atom": 115}, {"atoms": "Si2–F3", "group": "F", "length_ang": 1.59, "bond_order": 0.65, "charge": -0.57, "hydrogen_bonds_accepted": 0, "angle_from_the_leaving_atom": 111}, {"atoms": "Si2–F4", "group": "F", "length_ang": 1.592, "bond_order": 0.65, "charge": -0.57, "hydrogen_bonds_accepted": 0, "angle_from_the_leaving_atom": 113}], "highest_filled_eV": -10.574, "lowest_empty_eV": 0.729, "imaginary_modes_counted_as_real_per_cm": ["52i"]}, "etchant_with_its_waters": {"molecules": "OH⁻", "highest_filled_eV": -9.125}}, "mechanism": "associative: the centre takes a new group, and the bond breaks afterwards", "lowest_path_found": [{"point": "the reactants' complex", "molecules": "Si₂H₃NF₃⁻ + H₂O", "free_energy_at_25_C_kJ_per_mol": {"ωB97M-V": -44.6, "PBE0-D3(BJ)": -49.9, "r²SCAN-D4": -52.4, "LC-ωPBE-D3(BJ)": -40.6, "CCSD(T)": -45.8, "ωB97M-V in C-PCM": -75.1}, "energy_without_thermal_terms_by_ωB97M-V_kJ_per_mol": -75.9, "centre": "Si2", "centre's_charge": 1.97, "centre's_neighbours": [{"atoms": "Si2–N5", "group": "N(Si), which leaves", "length_ang": 1.609, "bond_order": 1.12, "charge": -1.42, "hydrogen_bonds_accepted": 1}, {"atoms": "Si2–F1", "group": "F", "length_ang": 1.617, "bond_order": 0.61, "charge": -0.6, "hydrogen_bonds_accepted": 0, "angle_from_the_leaving_atom": 114}, {"atoms": "Si2–F3", "group": "F", "length_ang": 1.621, "bond_order": 0.6, "charge": -0.6, "hydrogen_bonds_accepted": 0, "angle_from_the_leaving_atom": 118}, {"atoms": "Si2–F4", "group": "F", "length_ang": 1.621, "bond_order": 0.6, "charge": -0.6, "hydrogen_bonds_accepted": 0, "angle_from_the_leaving_atom": 118}], "imaginary_modes_counted_as_real_per_cm": ["46i"]}, {"point": "saddle 1", "what": "Between the two ends of its descents, Si2–O7 forms and H12 moves from O7 to N5.", "unstable_mode_per_cm": "130i", "that_mode_mostly_changes": ["Si2–O7", "O7–H12"], "free_energy_at_25_C_kJ_per_mol": {"ωB97M-V": 7.8, "PBE0-D3(BJ)": 7.0, "r²SCAN-D4": 1.2, "LC-ωPBE-D3(BJ)": 12.7, "CCSD(T)": 10.9, "ωB97M-V in C-PCM": -10.6}, "energy_without_thermal_terms_by_ωB97M-V_kJ_per_mol": -23.3, "centre": "Si2", "centre's_charge": 2.04, "centre's_neighbours": [{"atoms": "Si2–N5", "group": "NH(Si), which leaves", "length_ang": 1.659, "bond_order": 0.87, "charge": -1.25, "hydrogen_bonds_accepted": 0}, {"atoms": "Si2–F1", "group": "F", "length_ang": 1.601, "bond_order": 0.64, "charge": -0.58, "hydrogen_bonds_accepted": 0, "angle_from_the_leaving_atom": 118}, {"atoms": "Si2–F3", "group": "F", "length_ang": 1.601, "bond_order": 0.64, "charge": -0.58, "hydrogen_bonds_accepted": 0, "angle_from_the_leaving_atom": 118}, {"atoms": "Si2–F4", "group": "F", "length_ang": 1.61, "bond_order": 0.62, "charge": -0.59, "hydrogen_bonds_accepted": 0, "angle_from_the_leaving_atom": 109}, {"atoms": "Si2–O7", "group": "OH", "length_ang": 2.827, "bond_order": 0.1, "charge": -1.17, "hydrogen_bonds_accepted": 1, "angle_from_the_leaving_atom": 66}], "other_changing_bonds": [{"atoms": "O7–H12", "length_ang": 1.713, "bond_order": 0.12}]}, {"point": "intermediate 1", "what": "an adduct", "molecules": "Si₂H₅NOF₃⁻", "free_energy_at_25_C_kJ_per_mol": {"ωB97M-V": -130.9, "PBE0-D3(BJ)": -127.7, "r²SCAN-D4": -134.0, "LC-ωPBE-D3(BJ)": -130.5, "CCSD(T)": -125.9, "ωB97M-V in C-PCM": -162.1}, "energy_without_thermal_terms_by_ωB97M-V_kJ_per_mol": -178.3, "centre": "Si2", "centre's_charge": 1.95, "centre's_neighbours": [{"atoms": "Si2–N5", "group": "NH(Si), which leaves", "length_ang": 1.728, "bond_order": 0.75, "charge": -1.2, "hydrogen_bonds_accepted": 0}, {"atoms": "Si2–F1", "group": "F", "length_ang": 1.719, "bond_order": 0.47, "charge": -0.65, "hydrogen_bonds_accepted": 0, "angle_from_the_leaving_atom": 90}, {"atoms": "Si2–F3", "group": "F", "length_ang": 1.725, "bond_order": 0.48, "charge": -0.67, "hydrogen_bonds_accepted": 0, "angle_from_the_leaving_atom": 91}, {"atoms": "Si2–F4", "group": "F", "length_ang": 1.654, "bond_order": 0.57, "charge": -0.62, "hydrogen_bonds_accepted": 0, "angle_from_the_leaving_atom": 120}, {"atoms": "Si2–O7", "group": "OH", "length_ang": 1.678, "bond_order": 0.7, "charge": -0.93, "hydrogen_bonds_accepted": 0, "angle_from_the_leaving_atom": 125}]}, {"point": "saddle 2", "what": "Between the two ends of its descents, Si2–N5 breaks and H12 moves from O7 to N5.", "unstable_mode_per_cm": "1515i", "that_mode_mostly_changes": ["O7–H12", "N5–H12"], "free_energy_at_25_C_kJ_per_mol": {"ωB97M-V": -13.2, "PBE0-D3(BJ)": -20.7, "r²SCAN-D4": -29.6, "LC-ωPBE-D3(BJ)": -14.7, "CCSD(T)": -6.7, "ωB97M-V in C-PCM": -40.3}, "energy_without_thermal_terms_by_ωB97M-V_kJ_per_mol": -47.3, "centre": "Si2", "centre's_charge": 1.97, "centre's_neighbours": [{"atoms": "Si2–N5", "group": "NH₂(Si), which leaves", "length_ang": 2.009, "bond_order": 0.4, "charge": -1.11, "hydrogen_bonds_accepted": 0}, {"atoms": "Si2–F1", "group": "F", "length_ang": 1.643, "bond_order": 0.57, "charge": -0.6, "hydrogen_bonds_accepted": 0, "angle_from_the_leaving_atom": 90}, {"atoms": "Si2–F3", "group": "F", "length_ang": 1.64, "bond_order": 0.58, "charge": -0.61, "hydrogen_bonds_accepted": 0, "angle_from_the_leaving_atom": 90}, {"atoms": "Si2–F4", "group": "F", "length_ang": 1.679, "bond_order": 0.54, "charge": -0.64, "hydrogen_bonds_accepted": 0, "angle_from_the_leaving_atom": 177}, {"atoms": "Si2–O7", "group": "O", "length_ang": 1.627, "bond_order": 0.85, "charge": -1.11, "hydrogen_bonds_accepted": 1, "angle_from_the_leaving_atom": 79}], "other_changing_bonds": [{"atoms": "N5–H12", "length_ang": 1.272, "bond_order": 0.44}, {"atoms": "O7–H12", "length_ang": 1.27, "bond_order": 0.37}]}, {"point": "the products' complex", "molecules": "SiOF₃⁻ + SiH₅N", "free_energy_at_25_C_kJ_per_mol": {"ωB97M-V": -103.7, "PBE0-D3(BJ)": -103.7, "r²SCAN-D4": -110.6, "LC-ωPBE-D3(BJ)": -99.3, "CCSD(T)": -102.7, "ωB97M-V in C-PCM": -131.3}, "energy_without_thermal_terms_by_ωB97M-V_kJ_per_mol": -138.9, "centre": "Si2", "centre's_charge": 2.01, "centre's_neighbours": [{"atoms": "Si2–N5", "group": "NH₂(Si), which leaves", "length_ang": 3.776, "bond_order": 0, "charge": -1.06, "hydrogen_bonds_accepted": 0}, {"atoms": "Si2–F1", "group": "F", "length_ang": 1.617, "bond_order": 0.6, "charge": -0.6, "hydrogen_bonds_accepted": 0}, {"atoms": "Si2–F3", "group": "F", "length_ang": 1.617, "bond_order": 0.6, "charge": -0.6, "hydrogen_bonds_accepted": 0}, {"atoms": "Si2–F4", "group": "F", "length_ang": 1.617, "bond_order": 0.6, "charge": -0.6, "hydrogen_bonds_accepted": 0}, {"atoms": "Si2–O7", "group": "O", "length_ang": 1.544, "bond_order": 1.16, "charge": -1.17, "hydrogen_bonds_accepted": 1}]}], "barrier": {"at_25_C_kJ_per_mol": {"ωB97M-V": 117.7, "PBE0-D3(BJ)": 107.0, "r²SCAN-D4": 104.5, "LC-ωPBE-D3(BJ)": 115.8, "CCSD(T)": 119.2, "ωB97M-V in C-PCM": 121.8}, "range_over_the_methods_kJ_per_mol": 17.3, "that_range_as_percent_of_ωB97M-V's_barrier": 15, "by_ωB97M-V_it_runs": "from intermediate 1 to saddle 2", "its_parts_by_ωB97M-V_kJ_per_mol": {"energy_in_a_vacuum": 138.3, "the_continuum": -7.2, "zero_point_energy": -12.6, "thermal_enthalpy": -0.3, "minus_T_times_entropy": -0.4}, "the_same_rise_by_the_structures'_B3LYP-D4_kJ_per_mol": 117.8}, "rates": [{"celsius": 25, "barrier_by_ωB97M-V_kJ_per_mol": 117.7, "log10_of_the_rate_per_second_with_1_mol_per_L_of_etchant": {"ωB97M-V": -7.8, "PBE0-D3(BJ)": -6.0, "r²SCAN-D4": -5.5, "LC-ωPBE-D3(BJ)": -7.5, "CCSD(T)": -8.1, "ωB97M-V in C-PCM": -8.6}}, {"celsius": 80, "barrier_by_ωB97M-V_kJ_per_mol": 117.8, "log10_of_the_rate_per_second_with_1_mol_per_L_of_etchant": {"ωB97M-V": -4.6, "PBE0-D3(BJ)": -3.0, "r²SCAN-D4": -2.6, "LC-ωPBE-D3(BJ)": -4.3, "CCSD(T)": -4.8, "ωB97M-V in C-PCM": -5.2}}], "net_reaction": {"about": "That bond's reaction with the neutral reagent, between separate molecules in the continuum with no explicit water, each at 1 mol/L but for water, which is pure. Against eight measured equilibria, ωB97M-V's net reactions are 28 kJ/mol (109%) too favourable for the four in which HF replaces a borate's OH, and 6 (47%) off on average for the rest.", "smiles": "F[Si](F)(F)N[SiH3] + O >> N[SiH3] + O[Si](F)(F)F", "free_energy_at_25_C_kJ_per_mol": {"ωB97M-V": -30.4, "PBE0-D3(BJ)": -28.5, "r²SCAN-D4": -34.3, "LC-ωPBE-D3(BJ)": -26.5, "CCSD(T)": -30.7, "ωB97M-V in C-PCM": -35.9}, "energy_without_thermal_terms_by_ωB97M-V_kJ_per_mol": -14.7}, "starts_in_the_search": 15221, "series": ["Si–NHSiH₃, with NH₂ or F on the centre, in which what changes is the number of F groups on the centre", "Si–NHSiH₃, with OH or F on the centre, in which what changes is the number of F groups on the centre", "SiF–NHSiH₃, with F or NHSiH₃ on the centre, in which what changes is the number of NHSiH₃ groups on the centre", "SiF₃ bound to N, in which what changes is the group that leaves", "SiF₃ bound to SiH₃ through a bridge, in which what changes is the bridge", "SiF₃–NHSiH₃ with each etchant"], "structures_ang": {"the separate cluster": ["F -2.493 -0.786 0.443", "Si -0.960 -1.150 0.191", "F -0.866 -1.523 -1.352", "F -0.737 -2.488 1.025", "N 0.131 0.044 0.590", "Si 0.981 1.204 -0.412", "H 0.312 0.137 1.595", "H 0.671 2.580 0.040", "H 0.517 0.998 -1.800", "H 2.444 0.985 -0.320"], "the reactants' complex": ["F 2.367 0.685 -1.060", "Si 0.879 0.155 -1.406", "F 0.439 1.162 -2.597", "F 1.193 -1.197 -2.243", "N -0.085 0.036 -0.123", "Si -1.661 -0.436 0.223", "O 1.184 0.831 2.200", "H 0.736 0.531 1.354", "H -1.878 -0.527 1.697", "H -2.045 -1.775 -0.329", "H -2.711 0.508 -0.279", "H 1.581 0.026 2.563"], "saddle 1": ["F 1.892 -0.585 1.553", "Si 1.199 -0.657 0.112", "F 1.279 -2.196 -0.322", "F 2.302 0.027 -0.842", "N -0.247 0.132 -0.088", "Si -0.829 1.411 -1.091", "O -0.911 -1.710 1.670", "H -0.795 -1.425 2.588", "H -1.712 0.906 -2.176", "H 0.323 2.112 -1.707", "H -1.618 2.372 -0.280", "H -0.883 -0.387 0.583"], "intermediate 1": ["F -0.164 -0.251 1.678", "Si 1.054 0.085 0.512", "F 2.300 0.452 -0.623", "F 1.541 1.374 1.425", "N -0.165 0.301 -0.694", "Si -1.871 0.133 -0.508", "O 1.787 -1.373 0.904", "H 0.163 0.546 -1.626", "H -2.467 1.095 0.456", "H -2.294 -1.229 -0.088", "H -2.483 0.399 -1.840", "H 2.599 -1.531 0.403"], "saddle 2": ["F 0.029 0.662 1.747", "Si 1.295 0.265 0.778", "F 1.878 1.576 -0.018", "F 2.386 0.478 2.036", "N 0.022 -0.077 -0.738", "Si -1.705 -0.192 -0.571", "O 1.678 -1.270 0.398", "H 0.326 0.363 -1.610", "H -2.340 1.104 -0.214", "H -2.009 -1.177 0.495", "H -2.321 -0.658 -1.842", "H 0.762 -1.074 -0.461"], "the products' complex": ["F 0.843 -1.643 -2.204", "Si -0.632 -1.075 -1.865", "F -0.928 -1.740 -0.421", "F -1.567 -1.958 -2.845", "N -0.010 1.612 0.715", "Si 0.819 0.457 1.683", "O -0.805 0.457 -1.947", "H -0.654 2.265 1.159", "H 1.716 -0.318 0.789", "H -0.036 -0.522 2.418", "H 1.628 1.164 2.710", "H -0.374 1.299 -0.194"]}, "run_times": ["search by a learned potential (OrbMol-v2) plus a model of solvation (12 atoms): 652 s on 16 vCPUs (Intel Xeon).", "convergence of saddles, with the descents to their ends, by B3LYP-D4 in C-PCM water, in PySCF, 2 runs (12 atoms): 136 to 302 s each on 4 vCPUs (AMD EPYC, Intel Xeon).", "relaxation of the lowest candidates by B3LYP-D4 in C-PCM water, in PySCF, 8 runs (2 to 12 atoms): 13 to 364 s each on 4 vCPUs (AMD EPYC, Intel Xeon).", "vibrations by B3LYP-D4 in C-PCM water, in PySCF, 10 runs (2 to 12 atoms): 4 to 342 s each on 4 vCPUs (AMD EPYC, Intel Xeon).", "search by a learned potential (OrbMol-v2) plus a model of solvation, 5 runs (2 to 10 atoms): 10 to 213 s each on 4 vCPUs (AMD EPYC).", "def2-TZVPD single points in PySCF, in four functionals in SMD water, and in ωB97M-V also in C-PCM and a vacuum, 10 runs (2 to 12 atoms): 11 to 207 s each on 4 vCPUs (AMD EPYC, Intel Xeon)."]}